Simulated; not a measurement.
{"series": "Permittivity and gap: a (hkl) superlattice of anatase TiO₂ and SnO₂, with 2 and 2 planes of cations in turn, stress-free", "what_changes": "the layers' plane", "about": "These values are gathered from the members' own records, and the series may have further members that aren't given here. A pair of members is compared in the methods that have both. The methods disagree on it if two put it in opposite orders, each by more than any stated margin, and it's otherwise too close to tell if one is within that margin. Signs are counted likewise. A percentage is null where the mean size is within the margin. Agreement between methods doesn't show that they're right.", "quantities": [{"quantity": "1000 over the static permittivity normal to the layers", "methods_and_checks": ["DFT in VASP at 0 K, in small ordered cells, from structures that the learned potential PET-MAD proposed. Each functional has its own relaxations. A ferroelectric cell's permittivity is that of one frozen domain. So a dopant or strain that makes it more polar can lower it here, and yet raise it at room temperature, by bringing the Curie point nearer. No such permittivity has a check against measurements. Of the checks against measurements that bear on such cells, r²SCAN+rVV10 passed 1 and missed 2, as the members' records say. None was of a superlattice."], "members": [{"member": "(001)", "r²SCAN+rVV10": 73.6, "PBEsol": 71.8, "LDA": 74.3}, {"member": "(100)", "r²SCAN+rVV10": 56.3, "PBEsol": 52.9, "LDA": 56.8}], "agreement": {"margin": 0.7, "all methods": {"on_each_member's_sign": {"agree": 2, "disagree": 0}, "on_each_pair's_order": {"agree": 1, "disagree": 0}}, "PBEsol against r²SCAN+rVV10": {"on_each_member's_sign": {"agree": 2, "disagree": 0}, "on_each_pair's_order": {"agree": 1, "disagree": 0}, "mean_difference": -2.6, "mean_absolute_difference_as_percent_of_the_mean_size": 4.0, "mean_absolute_difference_in_changes_between_members_as_percent_of_their_mean_size": 9.2}, "LDA against r²SCAN+rVV10": {"on_each_member's_sign": {"agree": 2, "disagree": 0}, "on_each_pair's_order": {"agree": 1, "disagree": 0}, "mean_difference": 0.6, "mean_absolute_difference_as_percent_of_the_mean_size": 0.9, "mean_absolute_difference_in_changes_between_members_as_percent_of_their_mean_size": 1.2}}}, {"quantity": "1000 over the mean static permittivity", "methods_and_checks": ["DFT in VASP at 0 K, in small ordered cells, from structures that the learned potential PET-MAD proposed. Each functional has its own relaxations. A ferroelectric cell's permittivity is that of one frozen domain. So a dopant or strain that makes it more polar can lower it here, and yet raise it at room temperature, by bringing the Curie point nearer. No such permittivity has a check against measurements. Of the checks against measurements that bear on such cells, r²SCAN+rVV10 passed 1 and missed 2, as the members' records say. None was of a superlattice."], "members": [{"member": "(001)", "r²SCAN+rVV10": 19.7, "PBEsol": 15.5, "LDA": 24.6}, {"member": "(100)", "r²SCAN+rVV10": 33.5, "PBEsol": 28.0, "LDA": 36.9}], "agreement": {"margin": 0.4, "all methods": {"on_each_member's_sign": {"agree": 2, "disagree": 0}, "on_each_pair's_order": {"agree": 1, "disagree": 0}}, "PBEsol against r²SCAN+rVV10": {"on_each_member's_sign": {"agree": 2, "disagree": 0}, "on_each_pair's_order": {"agree": 1, "disagree": 0}, "mean_difference": -4.85, "mean_absolute_difference_as_percent_of_the_mean_size": 18.2, "mean_absolute_difference_in_changes_between_members_as_percent_of_their_mean_size": 9.4}, "LDA against r²SCAN+rVV10": {"on_each_member's_sign": {"agree": 2, "disagree": 0}, "on_each_pair's_order": {"agree": 1, "disagree": 0}, "mean_difference": 4.15, "mean_absolute_difference_as_percent_of_the_mean_size": 15.6, "mean_absolute_difference_in_changes_between_members_as_percent_of_their_mean_size": 10.9}}}, {"quantity": "the permittivity between fields of ±1 MV/cm normal to the layers", "methods_and_checks": ["DFT in VASP at 0 K, in small ordered cells, from structures that the learned potential PET-MAD proposed. Each functional has its own relaxations. Of the checks against measurements that bear on such cells, r²SCAN+rVV10 passed none and missed 1, as the members' records say. None was of a superlattice."], "members": [{"member": "(001)", "r²SCAN+rVV10": 13.6, "PBEsol": 13.9, "LDA": 13.5}, {"member": "(100)", "r²SCAN+rVV10": 17.7, "PBEsol": 18.9, "LDA": 17.5}], "agreement": {"margin": 0.5, "all methods": {"on_each_member's_sign": {"agree": 2, "disagree": 0}, "on_each_pair's_order": {"agree": 1, "disagree": 0}}, "PBEsol against r²SCAN+rVV10": {"on_each_member's_sign": {"agree": 2, "disagree": 0}, "on_each_pair's_order": {"agree": 1, "disagree": 0}, "mean_difference": 0.75, "mean_absolute_difference_as_percent_of_the_mean_size": 4.8, "mean_absolute_difference_in_changes_between_members_as_percent_of_their_mean_size": 22.0}, "LDA against r²SCAN+rVV10": {"on_each_member's_sign": {"agree": 2, "disagree": 0}, "on_each_pair's_order": {"agree": 1, "disagree": 0}, "mean_difference": -0.15, "mean_absolute_difference_as_percent_of_the_mean_size": 1.0, "mean_absolute_difference_in_changes_between_members_as_percent_of_their_mean_size": 2.4}}}, {"quantity": "the gap, in eV", "methods_and_checks": ["DFT in VASP at 0 K, in small ordered cells, from structures that the learned potential PET-MAD proposed. Each functional has its own relaxations, but for the hybrids and any G₀W₀, which are on the r²SCAN+rVV10 structures. Of the checks against measurements that bear on such cells, HSE06 passed 1 and missed none, as the members' records say. None was of a superlattice."], "members": [{"member": "(001)", "r²SCAN+rVV10": 2.51, "PBEsol": 2.13, "LDA": 2.11, "HSE06": 3.65, "dielectric-dependent hybrid": 3.84}, {"member": "(100)", "r²SCAN+rVV10": 3.43, "PBEsol": 3.05, "LDA": 3.08, "HSE06": 4.67, "dielectric-dependent hybrid": 4.92}], "agreement": {"margin": 0.02, "all methods": {"on_each_member's_sign": {"agree": 2, "disagree": 0}, "on_each_pair's_order": {"agree": 1, "disagree": 0}}, "PBEsol against r²SCAN+rVV10": {"on_each_member's_sign": {"agree": 2, "disagree": 0}, "on_each_pair's_order": {"agree": 1, "disagree": 0}, "mean_difference": -0.38, "mean_absolute_difference_as_percent_of_the_mean_size": 12.8, "mean_absolute_difference_in_changes_between_members_as_percent_of_their_mean_size": 0.0}, "LDA against r²SCAN+rVV10": {"on_each_member's_sign": {"agree": 2, "disagree": 0}, "on_each_pair's_order": {"agree": 1, "disagree": 0}, "mean_difference": -0.375, "mean_absolute_difference_as_percent_of_the_mean_size": 12.6, "mean_absolute_difference_in_changes_between_members_as_percent_of_their_mean_size": 5.4}, "HSE06 against r²SCAN+rVV10": {"on_each_member's_sign": {"agree": 2, "disagree": 0}, "on_each_pair's_order": {"agree": 1, "disagree": 0}, "mean_difference": 1.19, "mean_absolute_difference_as_percent_of_the_mean_size": 40.1, "mean_absolute_difference_in_changes_between_members_as_percent_of_their_mean_size": 10.9}, "dielectric-dependent hybrid against r²SCAN+rVV10": {"on_each_member's_sign": {"agree": 2, "disagree": 0}, "on_each_pair's_order": {"agree": 1, "disagree": 0}, "mean_difference": 1.41, "mean_absolute_difference_as_percent_of_the_mean_size": 47.5, "mean_absolute_difference_in_changes_between_members_as_percent_of_their_mean_size": 17.4}}}]}